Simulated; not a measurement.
{"formula": "CsIO3", "space_group": "R3m", "property": "elastic stiffness", "method": {"name": "r²SCAN, from the stresses under strains of about 1% with the atoms relaxed, at 0 K", "program": "dft", "known_error": "In our tests of r²SCAN on semiconductors and insulators without moments, the bulk modulus was typically 6% from the measured one (167 crystals), and the shear modulus 4%, mostly too high (57)."}, "notes": ["The constants are the independent ones, in Voigt's notation, with x along a and y in the plane of a and b.", "The first three moduli are a polycrystal's, as Hill's means of Reuss's and Voigt's bounds, and they give the sound speeds and the Debye temperature. The hydrostatic bulk modulus is a single crystal's, in the limit of zero pressure. The minimum conductivity is Cahill's estimate of what vibrations alone would carry in the same solid fully disordered, at high temperature, and isn't the crystal's.", "An elastically stable crystal can still have unstable vibrations.", "The values leave out spin–orbit coupling.", "The remaining notes are on the crystal's structure and ground state.", "The gap in r²SCAN is typically 20 to 30% too narrow, by our tests.", "With spin–orbit coupling a gap in r²SCAN is usually too narrow, so it needn't be nearer the real one than the gap without."], "values": {"bulk_modulus_GPa": 23.0, "shear_modulus_GPa": 14.3, "young_modulus_GPa": 35.6, "poisson_ratio": 0.24, "elastically_stable": true, "elastic_constants_GPa": {"C11": 46.2, "C12": 15.0, "C13": 12.2, "C33": 37.1, "C44": 14.0, "C14": -3.7}, "density_g_per_cm3": 4.96, "hydrostatic_bulk_modulus_GPa": 22.8, "bulk_modulus_bounds_GPa": [22.8, 23.1], "shear_modulus_bounds_GPa": [13.9, 14.7], "universal_anisotropy_index": 0.3, "bulk_over_shear_modulus": 1.6, "young_moduli_along_x_y_z_GPa": [37.7, 37.7, 32.2], "linear_compressibilities_along_x_y_z_per_TPa": [12.6, 12.6, 18.7], "longitudinal_sound_speed_km_per_s": 2.91, "transverse_sound_speed_km_per_s": 1.7, "mean_sound_speed_km_per_s": 1.89, "debye_temperature_K": 205, "minimum_lattice_thermal_conductivity_W_per_m_K": 0.47}, "measured": ["Measured on CsIO3 (phase not stated): density 4.85 g/cm³ (298 K).", "Measured on CsIO3 (monoclinic): density 4.85 g/cm³."], "structure": {"cell": {"a": 6.632, "c": 8.122}, "sites": [["Cs", "3a", 0, 0, 0], ["I", "3a", 0, 0, 0.4823], ["O", "9b", 0.1399, 0.8601, 0.3787]], "relaxed_in": "r²SCAN", "starting_structure": "a calculated one from the Open Quantum Materials Database"}, "ground_state": {"method": "r²SCAN", "program": "dft", "energy_above_hull_meV_per_atom": 0, "magnetic_order": "none"}, "run_times": {"this_property": ["r²SCAN relaxation in a fixed cell for the elastic constants, 4 runs (5 atoms, 196 k-points, 4 steps): 23 to 26 s each on 4 vCPUs (AMD EPYC), summing to 97 s."]}}